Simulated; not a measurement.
{"material": "amorphous Ga₂O₃", "defect": "Sb in place of Ga", "method": "These results are calculated by density functional theory, in the hybrid HSE06 unless a key names another functional. The film is modelled by 6 periodic cells, with no surface, which were chosen from 8 for a low energy and a wide gap. First the learned potential PET-MAD-S 1.6 quenched them from the melt at about 50 K/ps, with springs to keep hot anions from pairing. r²SCAN then aged each by keeping whichever of over 100 local disturbances lowered it, and r²SCAN+rVV10 relaxed it to zero stress. Plain r²SCAN then relaxed its atoms once more. Each site is a random Ga atom of a cell. The film only relaxes about the defect, and isn't melted or annealed with it, so an impurity that was there during growth may be bonded otherwise. Our plane-wave PAW DFT code relaxed each charge at fixed volume and spin, first in r²SCAN (500 eV) from distorted starts and from the neighbouring charges' structures, and then in HSE06 (450 eV) from the best of those, at the k-point (¼, ¼, ¼), with Γ too for the band edges. Spin–orbit coupling and zero-point motion are left out. Charged cells have Kumagai and Oba's correction, and vertical levels that of Gake et al., both in our own code, with the film's dielectric constants from perturbation theory in r²SCAN, at Γ in one to three of its cells.", "known_error": "In our tests, mostly on vacancies, H and main-group guests in oxides and nitrides, a site's thermodynamic level in HSE06 moved by 0.05 eV in VASP at the same structures (root mean square), by 0.2 in a cell four times as large, and by 0.2 with 60% more starts, which moved a mean of six sites by 0.1. Most hardly moved, and a few by 1 eV or more. Those starts moved HSE06's vertical levels by 0.4 eV, and formation energies in both HSE06 and r²SCAN by 0.2, apart from two sites in Si₃N₄. Where we compared them, HSE06's gaps of such cells lay from about 1.5 eV under measured ones (SiO₂ and AlN) to about 1 over (Nb₂O₅), so whether a level near an edge is in a real film's gap isn't settled.", "check_against_measurements": "In HSE06, eleven vertical levels in amorphous oxides were 0.9 eV from measured absorption, photoemission and detrapping energies (root mean square), which misses our bar of 0.6, though an absorption also has the attraction that these leave out. The error in a change was 1.2 eV, against 2.1 for predicting none. HSE06's thermodynamic levels in two silicate glasses failed against redox potentials in melts: under 80% of pairs were in order, and changes were worse than predicting none. A melt compensates each charge and these cells don't, and the errors follow the defect's charge, by about 1 eV for each unit.", "definitions": "A level is the Fermi level at which two relaxed charges are equal in energy, whatever barrier lies between them. A vertical level keeps the atoms of its first charge, and has no attraction between electron and hole. Each method's edges are its own highest filled and lowest empty levels of the same cell with nothing added. They can be tail states, and they and the film's own traps can lie on the miscoordinated atoms that a fast quench leaves. U is the level at which a charge gains an electron less that at which it loses one. It is given only at sites where every carrier is on or beside the defect, and the spin on the Sb changes in both steps with no bond between anions made or broken, so its mean needn't be the difference of the mean levels. A carrier counts as spread if under about half of it lies in a sphere of 15 atoms' volume. So small a cell can't hold a shallow, hydrogen-like state. A state with no unpaired electron is spin-restricted. Each method has its own state of each charge, which is the lowest that it found, except that one with a spread carrier has to be 0.7 eV lower to count, and one with a carrier trapped elsewhere 0.5 eV. Charges that weren't tried can be lower, as the film itself can trap further carriers. A bond is any contact within 0.45 Å of the covalent radii's sum that no third atom bridges at over 80°. Formation energies have the Fermi level at the method's own valence edge, and exchange atoms with rhombohedral Sb and α-Ga. They leave out what the glass itself gained, where undoing the defect shows a gain. If the Sb held all the change, its formal valence would be the charge plus 3. An atom's spin or share is that in its Voronoi cell.", "charges_tried": ["+2", "+1", "0", "−1"], "site": "6 of 6", "place_angstrom": [2.63, 6.65, 9.75], "bonds_of_the_Ga_that_was_there_in_r2scan": "O at 1.78, O at 1.83, O at 1.87, O at 1.88 Å", "the_host_cells_atoms_by_number_of_bonds_in_r2scan": {"Ga": {"4": 22, "5": 18, "6": 2}, "O": {"2": 3, "3": 56, "4": 4}}, "structure_before_relaxing_made_from_the_r2scan_host": {"lattice_angstrom": [[10.767, -0.296, 0.068], [-0.297, 10.896, -0.041], [0.068, -0.041, 10.843]], "positions_angstrom": {"Ga1": [1.14, 9.29, 4.59], "Ga2": [8.13, 7.17, 9.25], "Ga3": [4.79, 4.86, 0.23], "Ga4": [2.76, 0.01, 2.78], "Ga5": [1.93, 0.48, 8.75], "Ga6": [10.46, 2.01, 8.88], "Ga7": [9.62, 10.47, 2.36], "Ga8": [4.43, 1.13, 6.6], "Ga9": [5.37, 4.27, 3.19], "Ga10": [-0.05, 8.77, 7.74], "Ga11": [5.37, 4.88, 6.39], "Ga12": [1.69, 6.55, 6.71], "Ga13": [8.33, 4.07, 7.97], "Ga14": [5.57, 1.28, 2.25], "Ga15": [6.08, 7.31, 3.98], "Ga16": [6.95, 11.04, 4.67], "Ga17": [4.02, 10.32, 0.0], "Ga18": [9.45, 6.31, 5.85], "Ga19": [8.25, 4.19, 0.0], "Ga20": [6.28, 8.05, 6.69], "Ga21": [5.65, 3.15, 8.64], "Ga22": [2.65, 7.14, 3.75], "Ga23": [8.39, 2.48, 2.87], "Ga24": [3.41, 2.12, 11.18], "Ga25": [9.33, 2.96, 5.45], "Ga26": [10.01, 5.32, 2.82], "Ga27": [4.48, 9.49, 4.92], "Ga28": [5.53, 7.92, 10.11], "Ga29": [7.33, 6.42, 1.52], "Ga30": [8.85, 9.33, 5.57], "Ga31": [0.51, 1.8, 3.92], "Ga32": [7.67, 0.89, 7.79], "Ga33": [1.18, 8.7, 1.13], "Ga34": [2.63, 3.78, 7.97], "Ga35": [0.85, 4.3, 10.81], "Ga36": [6.8, 9.46, 1.71], "Ga37": [7.45, 1.35, 10.71], "Ga38": [3.2, 9.1, 7.88], "Ga39": [9.34, 10.01, 10.29], "Ga40": [2.76, 3.79, 5.13], "Ga41": [2.18, 4.18, 2.38], "O42": [0.66, 10.89, 3.37], "O43": [6.39, 8.95, 4.95], "O44": [4.17, 9.08, 9.45], "O45": [4.62, 4.16, 4.86], "O46": [1.85, 3.05, 0.83], "O47": [8.11, 0.2, 9.44], "O48": [8.92, 5.49, 1.32], "O49": [6.5, -0.11, 2.95], "O50": [2.04, 2.83, 3.69], "O51": [9.03, 2.27, 7.66], "O52": [2.38, 5.37, 3.85], "O53": [0.07, 2.28, 5.57], "O54": [6.5, 7.65, 8.47], "O55": [3.31, 2.58, 6.48], "O56": [-0.04, 7.01, 7.15], "O57": [5.67, 0.92, 0.41], "O58": [4.03, 4.42, 1.88], "O59": [1.33, 8.23, 2.96], "O60": [5.92, 6.48, 5.75], "O61": [3.74, 1.43, 2.11], "O62": [6.7, 3.9, 7.17], "O63": [8.67, 10.06, 3.92], "O64": [8.17, 10.5, 0.97], "O65": [7.73, 10.59, 6.42], "O66": [5.39, 0.42, 5.21], "O67": [0.04, 0.58, 9.38], "O68": [8.01, 1.86, 4.66], "O69": [8.22, 2.55, 1.02], "O70": [10.43, 9.47, 0.98], "O71": [10.1, 3.4, 10.07], "O72": [6.35, 2.79, 2.83], "O73": [1.39, 9.46, 8.58], "O74": [2.65, 9.86, 1.26], "O75": [4.5, 3.23, 10.19], "O76": [6.45, 5.7, 3.11], "O77": [9.35, 8.56, 9.07], "O78": [8.32, 7.74, 6.36], "O79": [4.35, 6.46, 10.46], "O80": [1.32, 7.36, -0.02], "O81": [1.92, 4.76, 6.51], "O82": [9.19, 4.58, 6.39], "O83": [7.26, 7.95, 2.61], "O84": [0.71, 5.12, 1.68], "O85": [3.22, 0.03, 7.41], "O86": [4.56, 8.86, 6.66], "O87": [2.82, 10.2, 4.4], "O88": [4.4, 4.49, 7.96], "O89": [2.01, 4.9, 9.48], "O90": [1.53, 2.37, 8.52], "O91": [10.02, 1.42, 2.63], "O92": [5.3, 9.14, 0.75], "O93": [4.32, 7.93, 3.7], "O94": [5.84, 1.42, 7.87], "O95": [7.25, 7.6, 0.01], "O96": [9.37, 3.82, 3.69], "O97": [3.19, 0.66, 10.14], "O98": [7.31, 2.98, 9.57], "O99": [10.65, 9.31, 6.05], "O100": [2.78, 7.21, 8.01], "O101": [6.56, 5.01, 0.49], "O102": [8.53, 5.39, 9.23], "O103": [2.04, 7.79, 5.41], "O104": [9.96, 6.56, 4.15], "Sb105": [2.63, 6.65, 9.75]}}, "gap_in_hse06_ev": 3.7, "gap_in_r2scan_ev": 2.48, "levels": [{"charges": "+2/+1", "above_valence_edge_in_hse06_ev": 2.78, "below_conduction_edge_in_hse06_ev": 0.91, "above_valence_edge_in_r2scan_ev": 1.81}, {"charges": "+1/0", "above_valence_edge_in_hse06_ev": 2.48, "below_conduction_edge_in_hse06_ev": 1.22, "above_valence_edge_in_r2scan_ev": 1.62}, {"charges": "0/−1", "above_valence_edge_in_hse06_ev": 4.93, "below_conduction_edge_in_hse06_ev": -1.23, "above_valence_edge_in_r2scan_ev": 3.94, "notes_on_hse06": ["Here it lies above the conduction edge, so charge −1 is at best metastable."]}, {"charges": "+2/0", "above_valence_edge_in_hse06_ev": 2.63, "below_conduction_edge_in_hse06_ev": 1.07, "above_valence_edge_in_r2scan_ev": 1.72}], "vertical_levels": [{"from_charge": "+1", "to_charge": "+2", "above_valence_edge_in_hse06_ev": 0.87, "below_conduction_edge_in_hse06_ev": 2.83}, {"from_charge": "+1", "to_charge": "0", "above_valence_edge_in_hse06_ev": 3.68, "below_conduction_edge_in_hse06_ev": 0.01}, {"from_charge": "0", "to_charge": "+1", "above_valence_edge_in_hse06_ev": 1.13, "below_conduction_edge_in_hse06_ev": 2.56}], "u_by_charge_in_hse06_ev": {"+1": -0.31, "0": 2.45}, "states_in_hse06": [{"charge": "+2", "unpaired_electrons": 0, "lowest_of_the_charges_tried_at_fermi_levels": "below 2.63 eV", "formation_energy_in_r2scan_ev": -0.33, "correction_included_in_hse06_ev": 0.97, "bonds_of_the_added_Sb": "O at 1.84, O at 1.88, O at 1.93, O at 1.94, O at 2.12 Å", "other_minima": [{"uncorrected_energy_over_this_in_hse06_ev": 0.33, "unpaired_electrons": 0}], "unpaired_electrons_tried_in_either_method": [0], "starts": {"HSE06": 2, "r²SCAN": 7}, "largest_force_ev_per_angstrom": 0.045, "relaxed_positions_of_atoms_that_moved_over_0.15_angstrom": {"Ga3": [4.85, 4.72, 0.32], "Ga12": [1.57, 6.47, 6.6], "Ga33": [1.15, 8.82, 1.28], "O44": [3.79, 8.69, 9.59], "O74": [2.71, 9.81, 1.4], "O89": [2.02, 5.07, 9.58], "O92": [5.38, 9.2, 0.55], "Sb105": [2.72, 6.87, 9.76]}}, {"charge": "+1", "unpaired_electrons": 1, "carriers": "on or beside the defect", "formation_energy_in_r2scan_ev": 1.48, "correction_included_in_hse06_ev": 0.32, "bonds_of_the_added_Sb": "O at 1.93, O at 1.96, O at 1.98, O at 2.06 Å", "atoms_with_most_spin": [{"atom": "Sb105", "spin": 0.32}, {"atom": "O80", "spin": 0.29, "from_the_added_atom_angstrom": 2.0, "bonds": "Ga at 1.82, Sb at 1.96 Å"}, {"atom": "O79", "spin": 0.18, "from_the_added_atom_angstrom": 2.1, "bonds": "Ga at 1.84, Ga at 1.91, Sb at 2.06 Å"}], "unpaired_electrons_tried_in_either_method": [1], "starts": {"HSE06": 1, "r²SCAN": 12}, "largest_force_ev_per_angstrom": 0.022, "relaxed_positions_of_atoms_that_moved_over_0.15_angstrom": {"Ga33": [1.06, 8.76, 1.2], "O44": [3.99, 8.88, 9.53], "O79": [4.57, 6.33, 10.32], "O80": [0.87, 7.55, -0.15], "Sb105": [2.61, 6.82, 9.93]}}, {"charge": "0", "unpaired_electrons": 0, "carriers": "on or beside the defect", "lowest_of_the_charges_tried_at_fermi_levels": "above 2.63 eV", "formation_energy_in_r2scan_ev": 3.11, "bonds_of_the_added_Sb": "O at 1.99, O at 1.99, O at 2.02, O at 2.31 Å", "unpaired_electrons_tried_in_either_method": [0, 2], "starts": {"HSE06": 1, "r²SCAN": 19}, "largest_force_ev_per_angstrom": 0.047, "relaxed_positions_of_atoms_that_moved_over_0.15_angstrom": {"Ga3": [4.94, 4.83, 0.22], "Ga33": [1.02, 8.71, 1.13], "O54": [6.65, 7.83, 8.47], "O79": [4.8, 6.25, 10.06], "O80": [0.73, 7.57, -0.24], "O100": [2.67, 7.21, 8.15], "O101": [6.67, 4.91, 0.68], "Sb105": [2.54, 6.74, 10.08]}}, {"charge": "−1", "unpaired_electrons": 1, "carriers": "on or beside the defect", "formation_energy_in_r2scan_ev": 7.05, "correction_included_in_hse06_ev": 0.01, "bonds_of_the_added_Sb": "O at 1.99, O at 2.01, O at 2.02, O at 2.21 Å", "atoms_with_most_spin": [{"atom": "Ga12", "spin": 0.37, "from_the_added_atom_angstrom": 3.1, "bonds": "O at 1.86, O at 1.87, O at 1.90 Å"}, {"atom": "Sb105", "spin": 0.15}], "other_minima": [{"uncorrected_energy_over_this_in_hse06_ev": -0.47, "unpaired_electrons": 1, "carriers": "some spread over the cell"}], "unpaired_electrons_tried_in_either_method": [1], "starts": {"HSE06": 2, "r²SCAN": 17}, "largest_force_ev_per_angstrom": 0.01, "relaxed_positions_of_atoms_that_moved_over_0.15_angstrom": {"Ga3": [4.67, 4.96, 0.24], "Ga4": [2.72, -0.16, 2.72], "Ga8": [4.43, 1.27, 6.51], "Ga12": [1.88, 6.63, 6.86], "Ga24": [3.56, 2.21, 11.28], "Ga28": [5.64, 7.98, 10.01], "Ga34": [2.51, 3.73, 7.73], "Ga38": [3.31, 9.32, 7.88], "Ga40": [2.78, 3.88, 4.93], "Ga41": [2.32, 4.36, 2.11], "O44": [4.32, 9.23, 9.37], "O50": [2.01, 2.98, 3.51], "O52": [2.66, 5.42, 3.64], "O54": [6.72, 7.91, 8.43], "O55": [3.16, 2.54, 6.25], "O58": [4.2, 3.84, 1.83], "O61": [3.75, 1.22, 2.12], "O62": [6.7, 4.12, 7.31], "O72": [6.43, 2.65, 2.96], "O73": [1.53, 9.46, 8.52], "O74": [2.6, 9.7, 1.18], "O79": [4.77, 6.38, 9.85], "O80": [0.87, 7.35, -0.07], "O81": [1.93, 4.85, 6.33], "O84": [0.56, 4.95, 1.65], "O85": [3.31, 0.19, 7.47], "O86": [4.46, 8.7, 6.65], "O88": [4.28, 4.36, 7.79], "O89": [1.78, 4.9, 9.29], "O94": [5.87, 1.55, 7.76], "O100": [3.07, 5.7, 11.56]}}]}